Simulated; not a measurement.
{"material": "amorphous SiO₂/largely crystalline HfO₂ with an oxide layer of La, at 3.6×10¹⁴ cations/cm²", "family": "thinner and thicker dipole layers between amorphous silica and largely crystalline hafnia", "design": {"dopant": "La", "codopant": null, "share": 50, "cations": 4}, "added_cations_1e14_per_cm2": {"La": 3.63}, "method": "Learned potentials made this structure. NEP89 quenched the two films, and PET-MAD relaxed them, and then, with every mass set to 25 u, melted the middle of the stack at 5000 K, held it at 3200 K for 4.5 ps, cooled it to 1400 K in 9 ps and then to 100 K, and relaxed it. r²SCAN at 500 eV (PAW, Γ point, dipole correction) then relaxed it for up to 12 steps, towards 0.12 eV/Å. Atoms tagged 0 stayed where the potentials put them, and those tagged 2 moved as one body. The undoped stacks' and crystalline oxides' values were calculated beforehand in the DFT code, with the same PAW files. A threshold shift is the vacuum step of a blank, which is the same stack with a layer of HfO₂, less this stack's. The blank's layer has as many cations as this one. What HSE06 adds to the blank is taken from a blank with eight. No cell was tested for whether bonds still join the silica to the hafnia.", "check_against_measurements": "At this dose the method failed its check. With La, Al and Y, mean shifts from the blank were 0.165 V off, where predicting no shift gives 0.166, though the three came out in the measured order. From the stack with no layer, which wasn't the check's zero, they were 0.05 V off. The measured values were interpolated or scaled from other doses, and the other elements and quantities are unchecked at this one. Measured with La alone, in other stacks: −55 mV for each 10¹⁴/cm² (Suarez-Segovia et al., IEEE Electron Device Letters), and −0.35 V from a cap of unknown dose (Sato et al., VLSI Symposium 2008).", "limits": "There is no silicon channel, gate metal or fixed charge, and the layer was put at the interface by hand. The potentials have no explicit long-range electrostatics. PET-MAD's energies favour large dipoles more than r²SCAN's do, so it probably exaggerates differences between layers. The slab's free faces can set its gap. The melt's height is fixed by an assumed volume for each oxide, which the added thickness mostly repeats.", "note": "This is one small glass. Its step scatters from glass to glass by 0.6 to 1.2 V, depending on the layer, so only the mean of many is a prediction. A state's shares are as the DFT code divides it among the atoms, and another division would give other shares.", "zero_of_the_shifts": "The blank only adds HfO₂ to HfO₂, which should shift nothing, yet its vacuum step lies 0.21 ± 0.05 V from that of the stack with no layer, for an unknown cause. So the zero of these shifts is unsure by about that much, and those from the blank were mostly more negative than the measured ones.", "threshold_shift_of_all_cells_V": {"mean": -0.358, "standard_error": 0.069, "cells": 128, "mean_from_the_stack_with_no_layer": -0.145}, "r2SCAN": {"vacuum_step_hafnia_less_silica_eV": -0.045, "slab_gap_eV": 3.312, "highest_filled_state_shares": {"O": 0.8, "Si": 0.01, "Hf": 0.0, "La": 0.19}, "lowest_empty_state_shares": {"O": 0.55, "Si": 0.43, "Hf": 0.0, "La": 0.02}, "threshold_shift_V": -1.946, "largest_force_left_eV_per_angstrom": 0.099, "dopants": {"La": {"effective_coordination_number": 4.27, "oxygen_bond_angstrom": 2.354, "share_of_its_oxygens_on_Si": 0.75, "share_of_its_oxygens_on_Hf": 0.31}}, "Si_O_Si_bridges": 40, "oxygens_on_one_Si": 15, "O_O_bonds": 0}, "structure_from_the_learned_potentials": {"cell_angstrom": [10.5, 10.5, 28.0], "elements": "O O O Si O O O Si Si Si O O O O Si O O O O O O O O O O Si Si O O O Si Si O Si O O Si O O O Si Si Si O Si O O Si O O O O O O O O Si O Si O O Si Si O Si O Si Si O Si O O O Hf O O Hf O O Hf O O O Hf O O Hf Hf Hf O O Hf Hf O O O Hf Hf O O O O O O O Hf O Hf Hf Hf O O O O O O O Hf O O Hf O O Hf O Hf O O O Hf Hf O Hf O O O O O O O O Hf Hf O La La O La O O O O La O", "tags": "1001110110101101100000101001101011100010000010100111001000101100001101112212211111121222211122112122221221111212122211112211211111112121122221211111111111", "positions_angstrom": [[8.542, 9.987, 11.847], [8.244, 7.063, 5.06], [1.873, 1.411, 6.879], [9.522, 5.026, 13.913], [7.243, 9.634, 14.576], [2.554, 6.057, 9.91], [1.326, 9.439, 7.148], [6.68, 6.481, 10.565], [9.969, 2.652, 9.554], [7.905, 9.722, 8.355], [10.388, 1.362, 12.571], [9.821, 8.393, 6.338], [7.383, 7.867, 11.117], [0.642, 3.027, 10.661], [4.308, 3.884, 6.268], [2.821, 0.048, 12.302], [5.443, 3.374, 10.349], [9.495, 9.501, 8.685], [7.973, 9.884, 5.144], [5.726, 4.216, 5.545], [7.394, 2.097, 5.412], [3.8, 10.243, 7.373], [0.588, 9.78, 11.175], [7.485, 3.846, 7.461], [7.384, 5.94, 9.179], [7.238, 3.66, 5.849], [0.405, 1.994, 6.628], [9.572, 3.86, 12.705], [6.944, 5.498, 11.789], [1.698, 5.361, 7.615], [3.636, 6.726, 10.933], [2.68, 9.256, 7.996], [3.786, 5.58, 12.051], [2.259, 9.601, 11.16], [9.276, 1.361, 10.276], [7.784, 0.582, 7.474], [1.443, 4.853, 6.084], [3.001, 4.612, 5.574], [5.337, 4.625, 14.012], [8.394, 4.509, 5.07], [8.338, 4.94, 8.319], [3.43, 1.327, 7.269], [1.965, 6.646, 8.554], [0.536, 7.417, 8.611], [7.112, 9.49, 11.176], [4.382, 4.26, 7.872], [9.147, 4.047, 9.418], [0.031, 8.687, 7.741], [7.431, 8.528, 7.317], [2.519, 9.756, 9.535], [2.926, 8.099, 11.457], [5.861, 9.929, 11.993], [0.649, 3.451, 5.992], [0.347, 5.81, 5.281], [6.993, 9.94, 9.624], [4.195, 2.248, 6.181], [9.213, 5.822, 5.596], [9.158, 5.789, 7.223], [4.386, 5.882, 13.533], [9.852, 1.128, 5.748], [9.663, 6.504, 13.38], [0.377, 2.938, 12.297], [8.248, 0.815, 5.921], [3.086, 7.684, 7.935], [8.273, 8.459, 5.901], [10.147, 2.132, 8.024], [7.409, 0.65, 15.16], [4.609, 3.227, 9.081], [3.798, 1.894, 8.741], [9.857, 0.304, 11.415], [7.048, 1.742, 14.006], [5.11, 6.871, 10.242], [9.192, 1.042, 20.664], [5.268, 9.879, 21.365], [4.164, 0.703, 17.762], [3.994, 2.736, 22.563], [5.467, 6.199, 21.052], [3.228, 2.554, 15.395], [9.578, 7.964, 20.343], [10.202, 5.239, 17.191], [9.286, 3.456, 17.466], [1.688, 4.911, 17.044], [4.865, 6.183, 19.013], [2.888, 7.762, 22.309], [2.824, 9.743, 15.044], [1.1, 4.412, 20.87], [5.361, 2.666, 21.022], [7.822, 0.999, 22.201], [0.43, 6.408, 20.852], [6.125, 0.708, 16.259], [3.115, 2.964, 18.266], [4.654, 2.502, 16.886], [2.648, 4.415, 22.172], [3.448, 9.717, 22.758], [8.8, 3.722, 20.3], [7.291, 7.18, 19.827], [0.029, 2.61, 21.129], [9.706, 1.353, 17.621], [6.067, 8.148, 21.854], [6.916, 5.987, 22.55], [3.854, 4.319, 20.527], [6.382, 4.385, 20.645], [5.186, 7.274, 13.48], [8.782, 9.52, 22.163], [1.193, 8.357, 21.4], [6.379, 4.954, 15.832], [9.776, 9.808, 18.585], [6.189, 0.296, 18.292], [7.497, 3.573, 18.597], [8.043, 7.621, 21.724], [0.534, 2.071, 19.129], [9.19, 2.669, 22.682], [1.566, 3.235, 13.324], [1.517, 2.745, 22.735], [1.618, 6.17, 22.613], [1.172, 0.753, 21.194], [5.26, 9.303, 19.31], [6.034, 7.372, 17.809], [7.216, 5.427, 17.742], [1.962, 9.703, 19.031], [10.279, 9.849, 20.601], [3.921, 7.789, 20.651], [9.489, 7.044, 16.671], [3.277, 4.956, 18.527], [6.205, 0.056, 22.94], [3.251, 8.26, 18.82], [7.308, 8.991, 17.776], [1.127, 1.051, 16.857], [6.451, 6.967, 15.876], [2.249, 1.118, 18.497], [2.194, 4.263, 15.146], [2.138, 6.572, 19.182], [7.954, 4.313, 22.048], [4.26, 8.011, 17.174], [6.485, 0.938, 20.636], [0.107, 4.642, 15.078], [7.997, 4.863, 14.519], [6.715, 2.752, 22.53], [9.346, 6.045, 22.06], [3.871, 0.94, 20.686], [4.073, 6.027, 22.571], [8.958, 7.926, 18.376], [2.747, 1.135, 22.333], [5.667, 2.584, 18.875], [1.569, 0.776, 14.527], [4.674, 9.536, 13.951], [10.002, 6.01, 18.99], [7.686, 7.531, 13.832], [6.604, 3.17, 16.612], [7.87, 1.456, 18.394], [3.076, 5.838, 14.484], [4.438, 4.653, 16.781], [6.836, 3.36, 12.511], [8.904, 0.867, 15.813]]}, "structure_after_r2SCAN": {"cell_angstrom": [10.5, 10.5, 28.0], "elements": "O O O Si O O O Si Si Si O O O O Si O O O O O O O O O O Si Si O O O Si Si O Si O O Si O O O Si Si Si O Si O O Si O O O O O O O O Si O Si O O Si Si O Si O Si Si O Si O O O Hf O O Hf O O Hf O O O Hf O O Hf Hf Hf O O Hf Hf O O O Hf Hf O O O O O O O Hf O Hf Hf Hf O O O O O O O Hf O O Hf O O Hf O Hf O O O Hf Hf O Hf O O O O O O O O Hf Hf O La La O La O O O O La O", "tags": "1001110110101101100000101001101011100010000010100111001000101100001101112212211111121222211122112122221221111212122211112211211111112121122221211111111111", "positions_angstrom": [[8.464, 9.932, 11.808], [8.244, 7.063, 5.06], [1.873, 1.411, 6.879], [9.339, 4.656, 13.988], [6.959, 9.322, 14.442], [2.519, 6.027, 9.9], [1.326, 9.439, 7.148], [6.649, 6.352, 10.648], [9.948, 2.616, 9.561], [7.905, 9.722, 8.355], [10.351, 1.186, 12.526], [9.821, 8.393, 6.338], [7.278, 7.76, 11.229], [0.613, 2.93, 10.683], [4.308, 3.884, 6.268], [2.69, 0.003, 12.263], [5.428, 3.374, 10.347], [9.495, 9.501, 8.685], [7.973, 9.884, 5.144], [5.726, 4.216, 5.545], [7.394, 2.097, 5.412], [3.8, 10.243, 7.373], [0.505, 9.636, 11.09], [7.485, 3.846, 7.461], [7.385, 5.903, 9.227], [7.238, 3.66, 5.849], [0.405, 1.994, 6.628], [9.452, 3.594, 12.703], [6.905, 5.332, 11.845], [1.698, 5.361, 7.615], [3.578, 6.629, 10.981], [2.68, 9.256, 7.996], [3.573, 5.456, 12.075], [2.177, 9.53, 11.127], [9.236, 1.301, 10.232], [7.784, 0.582, 7.474], [1.443, 4.853, 6.084], [3.001, 4.612, 5.574], [5.14, 4.366, 13.954], [8.394, 4.509, 5.07], [8.338, 4.94, 8.319], [3.43, 1.327, 7.269], [1.965, 6.646, 8.554], [0.536, 7.417, 8.611], [7.036, 9.383, 11.19], [4.382, 4.26, 7.872], [9.168, 4.03, 9.391], [0.031, 8.687, 7.741], [7.431, 8.528, 7.317], [2.499, 9.745, 9.528], [2.909, 8.054, 11.451], [5.734, 9.926, 11.852], [0.649, 3.451, 5.992], [0.347, 5.81, 5.281], [6.985, 9.814, 9.618], [4.195, 2.248, 6.181], [9.213, 5.822, 5.596], [9.158, 5.789, 7.223], [4.169, 5.654, 13.579], [9.852, 1.128, 5.748], [9.442, 6.162, 13.542], [0.33, 2.767, 12.31], [8.248, 0.815, 5.921], [3.086, 7.684, 7.935], [8.273, 8.459, 5.901], [10.147, 2.132, 8.024], [7.088, 0.296, 15.141], [4.574, 3.238, 9.096], [3.798, 1.894, 8.741], [9.793, 0.19, 11.342], [6.701, 1.457, 14.06], [5.068, 6.706, 10.32], [8.822, 0.4, 20.69], [4.898, 9.237, 21.391], [3.816, 0.091, 17.76], [3.625, 2.094, 22.588], [5.098, 5.557, 21.078], [2.934, 2.04, 15.405], [9.201, 7.324, 20.368], [9.872, 4.647, 17.195], [8.955, 2.87, 17.514], [1.376, 4.386, 17.117], [4.532, 5.499, 19.051], [2.518, 7.12, 22.334], [2.6, 9.361, 14.866], [0.73, 3.77, 20.895], [4.992, 2.024, 21.048], [7.452, 0.357, 22.226], [0.06, 5.766, 20.878], [5.796, 0.206, 16.245], [2.763, 2.36, 18.273], [4.33, 1.911, 16.911], [2.278, 3.773, 22.197], [3.079, 9.075, 22.783], [8.438, 3.087, 20.327], [6.91, 6.578, 19.84], [-0.34, 1.968, 21.155], [9.355, 0.759, 17.666], [5.697, 7.506, 21.88], [6.546, 5.345, 22.575], [3.484, 3.677, 20.552], [6.012, 3.743, 20.671], [4.977, 7.048, 13.518], [8.412, 8.878, 22.188], [0.824, 7.715, 21.425], [6.103, 4.396, 15.842], [9.383, 9.176, 18.613], [5.834, -0.333, 18.285], [7.139, 2.975, 18.622], [7.673, 6.979, 21.749], [0.184, 1.438, 19.156], [8.821, 2.027, 22.708], [1.503, 3.05, 13.338], [1.147, 2.103, 22.76], [1.248, 5.529, 22.639], [0.802, 0.111, 21.22], [4.871, 8.664, 19.304], [5.611, 6.774, 17.852], [6.858, 4.847, 17.767], [1.559, 9.104, 19.068], [9.909, 9.207, 20.626], [3.552, 7.147, 20.676], [9.092, 6.441, 16.678], [2.926, 4.344, 18.572], [5.836, -0.586, 22.966], [2.824, 7.644, 18.885], [6.918, 8.388, 17.766], [0.772, 0.419, 16.886], [6.068, 6.396, 15.924], [1.907, 0.507, 18.512], [2.083, 3.889, 15.235], [1.778, 5.926, 19.298], [7.584, 3.671, 22.073], [3.796, 7.286, 17.25], [6.115, 0.296, 20.661], [-0.08, 4.191, 15.119], [7.807, 4.39, 14.578], [6.346, 2.11, 22.556], [8.976, 5.403, 22.085], [3.502, 0.298, 20.712], [3.703, 5.385, 22.597], [8.562, 7.293, 18.405], [2.377, 0.494, 22.359], [5.314, 1.973, 18.893], [1.29, 0.382, 14.564], [4.46, 9.359, 13.722], [9.651, 5.407, 18.99], [7.442, 7.119, 14.057], [6.267, 2.626, 16.654], [7.508, 0.844, 18.405], [2.891, 5.513, 14.553], [4.045, 4.065, 16.706], [6.67, 3.12, 12.521], [8.572, 0.44, 15.809]]}, "run_times": ["melt and quench of 2 cells with the learned potential PET-MAD, 64 runs (154 atoms): 1,943 to 4,357 s each on 4 vCPUs (AMD EPYC, Intel Xeon).", "r²SCAN relaxation, 128 runs (154 atoms): 103 to 865 s each on 16 vCPUs (AMD EPYC, Intel Xeon).", "HSE06 single point, 4 runs (154 atoms): 361 to 417 s each on 16 vCPUs (AMD EPYC)."]}